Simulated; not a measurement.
{"formula": "Cs2MgF4", "space_group": "I4/mmm", "property": "effective masses", "method": {"name": "r²SCAN without spin–orbit coupling or phonons, as the bare bands' conductivity masses, averaged over each edge's carriers at 300 K", "program": "The DFT code and BoltzTraP2 26.3.1", "known_error": "We have no test on bands as narrow as its holes', whose masses depend strongly on the functional, and whose real carriers often hop as small polarons, while in our tests the electrons' masses of 12 semiconductors were 8% off HSE06's."}, "notes": ["A carrier's mass is the harmonic mean over directions.", "The distance to the next band is the least at one k-point, among the states within 0.1 eV of the edge.", "Coordinates of k are in the reciprocal axes of the conventional cell.", "The remaining notes are on the crystal's structure and ground state.", "The gap of a halide in r²SCAN is typically 25 to 35% too narrow, by our tests."], "structure": {"cell": {"a": 4.182, "c": 14.724}, "sites": [["Cs", "4e", 0, 0, 0.3498], ["Mg", "2a", 0, 0, 0], ["F", "4c", 0, 0.5, 0], ["F", "4e", 0, 0, 0.1338]], "relaxed_in": "r²SCAN", "starting_structure": "a calculated one, made by putting other elements into a structure from the Materials Project or the Crystallography Open Database and relaxing it with the learned potential PET-OMat"}, "values": {"electron_mass_mₑ": 0.48, "electron_masses_by_direction_mₑ": {"in the ab plane": 0.49, "along c": 0.47}, "electron_density_of_states_mass_mₑ": 0.49, "effective_density_of_conduction_states_at_300_K_per_cm3": 8.5e+18, "conduction_bottom_at": "Γ", "distance_to_the_next_conduction_band_eV": 0.21, "hole_mass_mₑ": 3.8, "hole_masses_by_direction_mₑ": {"in the ab plane": 2.8, "along c": 14}, "hole_density_of_states_mass_mₑ": 8.1, "effective_density_of_valence_states_at_300_K_per_cm3": 5.7e+20, "valence_top_at": "zone-boundary point k = (0.5, 0.5, 0)", "distance_to_the_next_valence_band_eV": 0.0}, "ground_state": {"method": "r²SCAN", "program": "dft", "energy_above_hull_meV_per_atom": 3, "magnetic_order": "none"}, "run_times": {"this_property": ["r²SCAN single point with band energies, 4 runs (7 atoms, 64 k-points): from 6 s (bands at 29 k-points) to 12 s (bands at 248 k-points) on 4 vCPUs (AMD EPYC), summing to 34 s.", "r²SCAN single point with band energies, 2 runs (7 atoms, 64 k-points, bands at 320 k-points): 7 to 10 s each on 16 vCPUs (AMD EPYC).", "BoltzTraP2, band interpolation and Boltzmann transport (7 atoms, 7 bands, 536 irreducible k-points): 23 s on 4 vCPUs (AMD EPYC).", "Together these used 8.3 vCPU-minutes."]}}